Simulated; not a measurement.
{"formula": "Mg2HgCdSe4", "space_group": "I-42m", "property": "doping limits", "method": {"name": "r²SCAN+rVV10 supercells of the charged native defects, at one k-point, corrected for their size, and set against HSE06's band edges", "program": "VASP 6.6.1, with our DFT code for the band edges and the permittivity, and pydefect 0.10.1 for the correction", "known_error": "Where two crystals' limits differed by 0.75 eV or more, the one with the lower value had reached the higher measured carrier density in 26 of 26 p-type pairs, mostly against three oxides, and 36 of 47 n-type ones, and in wide gaps the limits can be too hopeful by 0.7 eV or more."}, "notes": ["A limit is the Fermi level at which the first of these native defects costs nothing, and says nothing of whether a dopant dissolves or is shallow.", "The remaining notes are on the crystal's structure and ground state.", "The gap in r²SCAN+rVV10 is typically 20 to 30% too narrow, by our tests.", "With spin–orbit coupling a gap in r²SCAN+rVV10 is usually too narrow, so it needn't be nearer the real one than the gap without."], "caution": "Some of these results are doubtful; see the notes after them.", "structure": {"cell": {"a": 6.047, "c": 11.946}, "sites": [["Mg", "4d", 0, 0.5, 0.25], ["Hg", "2a", 0, 0, 0], ["Cd", "2b", 0, 0, 0.5], ["Se", "8i", 0.2481, 0.2481, 0.3686]], "relaxed_in": "r²SCAN+rVV10", "starting_structure": "a calculated one from the Alexandria database"}, "values": {"host_band_gap_eV": 1.98, "p_type_limit_above_valence_band_eV": 0.18, "n_type_limit_below_conduction_band_eV": -0.18, "growth_for_these_limits": "the best for each doping"}, "ground_state": {"method": "r²SCAN+rVV10", "program": "our DFT code", "energy_above_hull_meV_per_atom": 26, "magnetic_order": "none"}, "notes_on_the_results": {"notes": ["The limits are from vacancies of Mg, Hg, Cd and Se; interstitial Mg, Hg, Cd and Se; the antisites Se on Mg, Se on Hg, Se on Cd, Mg on Se, Hg on Se and Cd on Se. Net charges are in brackets, with any spin. With its electrons paired, each is taken at its usual charges, or, if it has none, at growing charges of both signs, up to one that is too great for it, and beyond 4 only as far as its ions' full charges lead. Unpaired electrons are tried where one of those states has a level for them. A listed state needn't be the defect's stable one anywhere in the gap, and at a high charge may include carriers that the host traps beside it. The supercell has 48 atoms, and its images lie 11.3 Å apart. There, at one mean-value k-point, away from Γ, VASP relaxed 71 defect structures with PBEsol, and then, with r²SCAN+rVV10, each defect's best at each charge that it held. A relaxation stops, often at its first step in the second functional, once it is predicted to gain under 4 meV more in the first or 8 meV in the second, and that gain is counted. One that runs out of steps may have up to 50 meV left. The size correction (after Kumagai and Oba) uses a static permittivity of 9.5 to 10.3 by axis.", "Aligned by the mean electrostatic potential, HSE06's valence-band top lies 0.29 eV below r²SCAN+rVV10's, and its conduction-band bottom 0.20 eV above r²SCAN+rVV10's, whose gap is 1.49 eV with the supercell's settings. These values leave out spin–orbit coupling, which narrows the ground state's gap by 0.11 eV. The chemical potentials are bounded by the crystal's competing phases, calculated in our DFT code with r²SCAN+rVV10 at 0 K. Any lower form of its own formula is ignored. These energies put the crystal 26 meV per atom above its competing phases of other formulas, which is within the functional's error, so it is taken as level with them, which narrows the chemical potentials' range or fixes them.", "p-type limit: 0.18 eV, counted from the valence-band top into the gap. With the Fermi level there, interstitial Mg (2+) costs nothing. By HSE06's edges that is too near the edge to tell whether p-type doping is hindered. This is with chemical potentials, counted from the elements at 0 K, of −2.88 eV for Mg, −0.44 eV for Hg, −1.39 eV for Cd and −0.07 eV for Se, in equilibrium with solid CdSe from the Materials Project, solid HgSe from the Materials Project, solid MgSe from the Materials Project and solid MgSe₂ from the Materials Project.", "In that growth, with the Fermi level at the valence-band top, the formation energies, in the order in which the donors would pin it, are −0.36 eV for interstitial Mg (2+), −0.18 eV for interstitial Cd (2+), −0.11 eV for interstitial Hg (2+), 0.48 eV for Se on Mg (2+), 0.54 eV for Se on Cd (2+), 0.70 eV for the Se vacancy (2+), 0.75 eV for Se on Hg (2+), 0.78 eV for Hg on Se (2+), 1.82 eV for Cd on Se (4+), 1.90 eV for Mg on Se (4+), 2.00 eV for Cd on Se (3+, spin 1/2), 2.33 eV for Mg on Se (3+, spin 1/2), 0.91 eV for Se on Mg (+, spin 1/2), 0.94 eV for Se on Cd (+, spin 1/2), 0.99 eV for Se on Hg (+, spin 1/2), 2.20 eV for Mg on Se (2+), 2.27 eV for Cd on Se (2+), 1.38 eV for interstitial Hg (+, spin 1/2), 2.34 eV for Hg on Se (+, spin 1/2) and 3.34 eV for Cd on Se (+, spin 1/2). Where a defect costs more at a greater charge, by these energies it never takes that charge with the Fermi level in the gap. Interstitial Mg (2+) has 4 Se at 2.54 Å.", "n-type limit: −0.18 eV, counted from the conduction-band bottom into the gap, and so inside the band. Only with the Fermi level there would the Mg vacancy (2−) cost nothing. By HSE06's edges that is too near the edge to tell whether n-type doping is hindered. This is with chemical potentials, counted from the elements at 0 K, of −2.44 eV for Mg, 0.00 eV for Hg, −0.95 eV for Cd and −0.51 eV for Se, in equilibrium with elemental Hg, solid CdSe from the Materials Project, solid HgSe from the Materials Project and solid MgSe from the Materials Project.", "In that growth, with the Fermi level at the conduction-band bottom, the formation energies, in the order in which the acceptors would pin it, are 0.37 eV for the Mg vacancy (2−), 0.49 eV for the Cd vacancy (2−), 0.61 eV for the Hg vacancy (2−), 1.95 eV for Se on Mg (2−), 2.81 eV for the Se vacancy (2−), 2.85 eV for interstitial Se (2−), 1.73 eV for the Mg vacancy (−, spin 1/2), 1.85 eV for the Cd vacancy (−, spin 1/2), 3.88 eV for Hg on Se (2−), 1.94 eV for the Hg vacancy (−, spin 1/2), 2.19 eV for Se on Mg (−, spin 1/2), 2.47 eV for the Se vacancy (−, spin 1/2), 5.21 eV for Cd on Se (2−) and 3.01 eV for interstitial Se (−, spin 1/2). Where a defect costs more at a greater charge, by these energies it never takes that charge with the Fermi level in the gap. For a lower form of interstitial Se (2−), Mg on Se (2−), Mg on Se (4−), a lower form of Hg on Se (2−), Hg on Se (4−), a lower form of Cd on Se (2−) and Cd on Se (4−) there is only a rough estimate from PBEsol, by which each would pin the Fermi level later. Around the Mg vacancy (2−), its 4 nearest Se (at first 2.56 Å away) move about 0.2 Å inwards.", "Se on Mg (4+), Se on Mg (3+), Se on Hg (4+), Se on Hg (3+), Se on Cd (4+), Se on Cd (3+), Hg on Se (4+) and Hg on Se (3+) are left out, since each doesn't hold that charge here, and takes electrons from the valence band or from distant atoms. Se on Mg (4−), Se on Mg (3−), Hg on Se (−) and Cd on Se (−) are left out, since each doesn't hold that charge here, and gives electrons to the conduction band or to distant atoms. Whether a defect holds a charge was tested only in PBEsol or r²SCAN, so a state that is left out might be held with the Fermi level between r²SCAN's band edge and HSE06's. Both limits lie beyond r²SCAN's own band edges, so such a state could pin the Fermi level sooner. A hole or an electron in a wide orbital that is made of a band's own states is taken to move with that band's edge from r²SCAN to HSE06. The formation energies above include that change, which is 0.29 eV for the Mg vacancy (−, spin 1/2), 0.29 eV for the Hg vacancy (−, spin 1/2) and 0.29 eV for the Cd vacancy (−, spin 1/2)."]}, "run_times": {"this_property": ["Our DFT code, r²SCAN single point, 2 runs (8 atoms): 9 s (75 k-points) and 14 s (200 k-points) on 4 vCPUs (AMD EPYC).", "Our DFT code, r²SCAN single point with band energies, 2 runs (8 atoms, 75 k-points): 8 s (bands at 3 k-points) and 26 s (bands at 49 k-points) on 4 vCPUs (AMD EPYC).", "Our DFT code, HSE06 single point with band energies (8 atoms, 75 k-points, bands at 1 k-point): 48 s on 16 vCPUs (AMD EPYC).", "Our DFT code, r²SCAN single point with band energies (8 atoms, 5×5×5 k-mesh, bands at 4 k-points): 7 s on 4 vCPUs (Intel Xeon 6975P-C).", "Our DFT code, r²SCAN DFPT Γ-point phonons, permittivity and Born charges with their ground state (8 atoms, 75 k-points, 7×7×7 k-mesh for the density and further k-points of its own for the field's response): 2.9 min on 4 vCPUs (Intel Xeon Platinum 8488C).", "pydefect, finite-size charge corrections, 105 runs: 2 to 4 s each on 4 vCPUs, summing to 4.0 min.", "Its runs, timed or not, include those on the perfect crystal, and any on an element, but not those behind its hull of competing phases."]}}